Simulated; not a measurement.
{"formula": "BaTiO3", "space_group": "C2/m", "property": "refractive index and optical absorption", "method": {"name": "r²SCAN by independent particles, moved to HSE06's gap, without excitons, local fields, phonons or spin–orbit coupling", "program": "dft", "known_error": "In our tests on 54 crystals with direct gaps over 1.2 eV, it missed the refractive index measured below the gap by 3% on average, while Abbe numbers were about a quarter too high, and absorption near the edge was often only half the measured."}, "notes": ["The onsets share the error of HSE06's gap. In our tests on 35 oxides of early transition metals to which it gave over 4 eV, HSE06's gap was always wider than the measured one, mostly an edge of absorption, by 1.0 eV on average.", "Coordinates of k are in the reciprocal axes of the conventional cell.", "The remaining notes are on the crystal's structure and ground state.", "The crystal lies 118 meV per atom above another structure of this formula, a measured one (COD 9016624) in space group R3m.", "In a wide-gap oxide of Ti, V, Nb, Ta, Mo or W, the gap in r²SCAN is typically 0 to 15% below the measured edge of absorption, by our tests."], "values": {"refractive_index_at_long_wavelengths": 1.93, "electronic_permittivity": 3.71, "refractive_index_at_589_nm": 1.96, "refractive_index_at_589_nm_by_polarisation": {"along b": 1.92, "at 39° from c": 1.93, "at 15° from a": 2.04}, "birefringence_at_long_wavelengths": 0.116, "birefringence_at_589_nm": 0.124, "abbe_number": 34, "onset_of_direct_absorption_at_1_per_μm_eV": 5.44, "onset_above_band_gap_eV": 0.09, "onset_of_direct_absorption_at_10_per_μm_eV": 5.58, "direct_absorption_at_589_nm_per_μm": 0, "efficiency_of_an_ideal_solar_cell_0.5_μm_thick_by_direct_absorption_percent": 0.0}, "measured": ["Measured on BaTiO3 (tetragonal perovskite, P4mm): electronic permittivity 5.3 (single crystal, ellipsometry).", "Measured on BaTiO3 (P4mm): electronic permittivity 5.4.", "Measured on BaTiO3 (P4mm): electronic permittivity 5.76 (approximate, square of visible refractive index 2.4).", "Measured on BaTiO3 (P4mm): refractive index 2.39 (single crystal, wavelength not explicitly stated).", "Measured on BaTiO3 (P4mm): refractive index 2.4 (single crystal, at 633 nm, in the basal plane).", "Measured on BaTiO3 (phase not stated): refractive index 2.4 (single crystal, at 589 nm, described as isotropic).", "Measured on BaTiO3 (tetragonal, P4mm): refractive index 2.437 (in the basal plane, 303 K, typical value).", "Measured on BaTiO3 (phase not stated): refractive index 2.42 (at 632.8 nm, above the Curie temperature).", "Measured on BaTiO3 (P4mm): size of the birefringence 0.07 (single crystal).", "Measured on BaTiO3 (P4mm): size of the birefringence 0.064 (single crystal, at 600 nm).", "Measured on BaTiO3 (P4mm): size of the birefringence 0.097 (single crystal, at 450 nm)."], "structure": {"cell": {"a": 14.246, "b": 3.836, "c": 6.575, "beta": 113.73}, "sites": [["Ba", "4i", 0.105, 0, 0.2774], ["Ti", "4i", 0.3335, 0, 0.1622], ["O", "4i", 0.1906, 0, 0.9263], ["O", "4i", 0.3232, 0, 0.4232], ["O", "4i", 0.4593, 0, 0.1662]], "relaxed_in": "r²SCAN", "starting_structure": "a calculated one from the Alexandria database"}, "ground_state": {"method": "r²SCAN", "program": "dft", "energy_above_hull_meV_per_atom": 118, "magnetic_order": "none"}, "notes_on_the_results": {"notes": ["Every transition is moved up by 1.21 eV, which makes the least direct gap 5.44 eV, as in HSE06. The band gap in HSE06 is 5.35 eV, and without phonons nothing is absorbed between the two.", "The transition across r²SCAN's least direct gap, at a point near k = (0.83, 0.44, 0), is weak: its Kane energy 2|p|²/m is 0.16 eV, as a mean over polarisations. The first transition at that point whose mean Kane energy is 1 eV or more lies 0.99 eV higher.", "The polarisations' onsets lie close together: their spread, from where one reaches 1 per μm to where all do, is 0.04 eV.", "Up to 12 eV, the mean ε₂, smoothed by 0.1 eV, has peaks of 4.9 at 6.6 eV, 5.3 at 7.3 eV and 5.1 at 9.1 eV."]}, "run_times": {"this_property": ["HSE06 single point with band energies (10 atoms, 36 k-points, bands at 5 k-points): 9 s on 16 vCPUs (AMD EPYC).", "r²SCAN single point with independent-particle optics (10 atoms, 120 k-points, 60-point k-mesh for the optics, 94 bands, k·p interpolation between the k-points): 26 s on 4 vCPUs (AMD EPYC).", "r²SCAN single point with independent-particle optics (10 atoms, 120 k-points, 1 k-point for the optics, 40 empty bands): 10 s on 4 vCPUs (AMD EPYC).", "Together these used 4.8 vCPU-minutes."]}}